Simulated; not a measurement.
{"step": "Mo(CO)* → Mo* + CO*", "face": "hexagonal MoSi₂(10-11)", "about": "Part of a network of reactions for the thermal atomic layer deposition of MoSi2 on itself. The slab was cut from the crystal at rev-vdW-DF2's lattice (a = 4.612, c = 6.600 Å), and is 6.8 Å thick, with its lowest 45% of atoms held and Si outermost. In rev-vdW-DF2 it had the lowest surface energy, by only 0.7%, of 24 endings of 6 low-index faces that aren't polar, each in its smallest cell, at chemical potentials midway between those of the film's equilibria with its two neighbouring solids. In rev-vdW-DF2's tests of this slab with Cl, CO and an adatom, a finer k-mesh than the energies' moved an energy of adsorption by up to 0.02 eV (1.5%), a wider cell (where the site was the same) by 0.02 eV (1.3%), and more held layers by 0.03 eV (2.0%), where the percentages are of those energies' mean size. The solid MoSi2 of a cycle's reactions is the usual form, against which this one's static energy is +0.028 eV an atom in rev-vdW-DF2. The film is taken to be this form of the crystal, though it may grow in another, or be amorphous.", "method": "Plane-wave PAW DFT in our DFT code. rev-vdW-DF2 made the structures and vibrations, from starts that learned potentials proposed, and r²SCAN+rVV10, optB88-vdW and RPBE are single points on those structures. optB88-vdW is close kin to rev-vdW-DF2, so their agreement shows little, and RPBE has no dispersion, so it binds large fragments too weakly. A star marks what is adsorbed. Each fragment is alone in its cell on a clean face, where a film that grows is crowded and rough. Energies are electronic, with no zero-point energy unless they say so. The slab is Mo18Si42, with its lowest 27 atoms held, in a cell of 1.07 nm² by 22.5 Å, with a dipole correction. Its k-mesh is 2×2 shifted for structures and 3×3 for energies, which are extrapolated from a Gaussian smearing of 0.2 eV. Each energy had a search for lower electronic states. rev-vdW-DF2's also tested for a magnet, and the other methods have spin only where it found one. Wavenumbers are with the slab held still, so by the reduced mass the stretch of a bond to one of its atoms is too low, by up to about half where that atom is much the lighter. Reactants and products are each at their lowest found, and apart, from runs that aren't among those timed here. Atoms count as bonded within 1.22 times the sum of their covalent radii plus 0.1 Å, and hollows of different stacking aren't told apart.", "search": "The learned potential PET-MAD began 18 scans and 40 guesses with the bonds half made, and refined the lowest, which it also tried at 24 other places. Another learned potential climbed from 32 copies of the lowest tops. DFT tried 3 of the lowest paths, and a lower one may exist. Moves between sites and conformers are taken to be faster than the step. One calculator jumped between all these structures, which is the likely cause of any warning on its trajectory's energy.", "known_errors": ["Against 15 barriers of small molecules on Ru, Rh, Ir and NiAl, derived from measurements (three are those of functionals that match molecular beams, one of them RPBE), the mean absolute error was 0.41 eV (46% of the mean size) in rev-vdW-DF2, 0.50 (55%) in r²SCAN+rVV10, 0.35 (39%) in optB88-vdW and 0.16 (18%) in RPBE. On average rev-vdW-DF2 put the 7 from the gas 0.56 eV (77%) too low, the 5 splittings on the surface 0.29 eV (31%) too low and the 3 recombinations 0.28 eV (22%) too high. In rev-vdW-DF2, 29 differences between them of over 0.2 eV (0.87 on average) were 58% off, and 86% had the right sign. So rev-vdW-DF2 missed our pass mark (0.2 eV and 25%, with differences under 50% off and 85% right in sign). RPBE met it. Trends between faces are barely tested. No measured case had a halogen, a precursor or a large ligand, or was on Mo or a silicide.", "In all 26 whole reactions that were checked against tabulated enthalpies (of metal halides, carbonyls and RuO₄), all four methods put the way from the gaseous precursor to the film too far uphill, by a mean 1.6 to 1.9 eV a molecule (47% to 57% of the mean size). Their spread doesn't show this error, and how it's shared among the steps is unknown.", "A random 162 steps were searched again on PET-MAD alone, about three times as hard and from another seed. In rev-vdW-DF2 its top was over 0.1 eV lower (about 14% of a typical barrier) in 24, and that much higher in 11. Only 10 of the lower ones were converged saddles that lead to the products, and those were at most 0.5 eV lower.", "As a test of the program alone, VASP made r²SCAN+rVV10 single points on the same structures for 1099 steps of smaller fragments without spin. Its barriers differed from our DFT code's by a mean 0.004 eV (0.6% of their mean size), and by at most 0.03."], "outcome": "The top is a saddle that was converged on DFT's forces, with a negative curvature along its mode. DFT relaxations from its two sides gave the structures before and after it. Those could stop at 0.05 eV/Å, so either may be a shelf and no true minimum.", "top_above_the_reactants_eV": {"rev-vdW-DF2": 1.29, "r²SCAN+rVV10": 1.3, "optB88-vdW": 1.29, "RPBE": 1.36, "range": "0.07 eV, 5% of their mean size (0.01 eV without RPBE)"}, "reaction_energy_eV": {"rev-vdW-DF2": 0.24, "r²SCAN+rVV10": 0.45, "optB88-vdW": 0.2, "RPBE": 0.43, "range": "0.25 eV, 76% of their mean size (0.25 eV without RPBE)", "signs": "agree"}, "rates": {"about": "By transition-state theory, at kT/h over the highest in free energy of the top and the two sides, with no tunnelling, diffusion or count of equivalent paths. Where two fragments meet, a constant is per site, and is to be multiplied by both coverages. The adsorbate's atoms vibrate harmonically on a rigid slab, with imaginary modes and those under 50 cm⁻¹ raised to that, which understates the entropy of what is loosely bound.", "°C": [200, 300, 400], "forward": {"rev-vdW-DF2_zero_point_change_to_the_top_eV": -0.02, "rev-vdW-DF2_prefactor_over_the_top_at_300_°C_per_s": "2.1e+12", "log10_rate_constant_per_s": {"rev-vdW-DF2": [-1.2, 1.2, 2.9], "r²SCAN+rVV10": [-1.3, 1.1, 2.8], "optB88-vdW": [-1.2, 1.2, 2.9], "RPBE": [-2.0, 0.5, 2.3], "range": [0.8, 0.7, 0.6], "range_without_RPBE": [0.1, 0.1, 0.1]}}, "backward": {"rev-vdW-DF2_zero_point_change_to_the_top_eV": -0.02, "rev-vdW-DF2_prefactor_over_the_top_at_300_°C_per_s": "2.8e+12", "log10_rate_constant_per_s": {"rev-vdW-DF2": [1.5, 3.4, 4.8], "r²SCAN+rVV10": [3.6, 5.2, 6.3], "optB88-vdW": [1.2, 3.1, 4.5], "RPBE": [2.7, 4.4, 5.6], "range": [2.4, 2.1, 1.8], "range_without_RPBE": [2.4, 2.1, 1.8]}}}, "in_rev-vdW-DF2": {"apart": {"Mo(CO)*": "Mo to 1 Mo and 4 Si", "Mo*": "Mo to 2 Mo and 4 Si", "CO*": "C to 1 Mo"}, "along_the_path": {"before": {"eV_against_the_top_on_the_structures_mesh": -1.34, "parting_Mo1–O3_Å": 2.15, "bonded": "Mo to 1 Mo and 4 Si; C to 1 Mo and 1 Si"}, "top": {"eV_against_the_top_on_the_structures_mesh": 0.0, "parting_Mo1–O3_Å": 4.15, "bonded": "Mo to 1 Mo and 4 Si; C to 1 Si"}, "after": {"eV_against_the_top_on_the_structures_mesh": -0.17, "parting_Mo1–O3_Å": 4.8, "bonded": "Mo to 1 Mo and 4 Si; C to 1 Si"}}, "at_the_top": {"bonds_to_the_slab_Å": {"Mo1–Si(s)": [2.42, 2.44, 2.54, 2.58], "Mo1–Mo(s)": [2.46], "C2–Si(s)": [1.87]}, "own_bonds_Å": {"C2–O3": 1.17}, "bader_charge_e": -0.54, "bader_charges_e": {"Mo1": 0.12, "C2": 0.41, "O3": -1.07}, "work_function_eV": {"clean": 5.07, "with_it": 4.76}, "d_band_centre_of_the_bonded_atoms_when_clean_eV": -0.28, "largest_move_of_a_slab_atom_Å": 0.23, "wavenumbers_cm-1": "62i 62 134 188 224 245 293 396 1858", "structure_Å": "Mo1 0.00 0.00 0.69; C2 0.55 3.89 1.07; O3 0.32 3.85 2.21; Mo(s) 0.10 1.08 -1.51; Si(s) 1.17 -1.32 -0.95; Si(s) -2.15 -0.16 -0.44; Si(s) 2.32 0.84 0.12; Si(s) -0.91 -2.32 0.05; Si(s) 1.16 3.30 -0.59"}}, "run_times": ["a search for a fragment's poses with the learned potential PET-MAD (63 atoms): 331 s on 16 vCPUs (AMD EPYC).", "a search for a step's saddles with the learned potential PET-MAD (63 atoms): 1,282 s on 16 vCPUs (AMD EPYC).", "rev-vdW-DF2 search for a saddle and its ends in our DFT code, with the learned potential PET-MAD choosing the steps, 2 runs (63 atoms): 504 to 610 s each on 16 vCPUs (AMD EPYC).", "rev-vdW-DF2 relaxation of a slab in our DFT code (60 atoms): 35 s on 16 vCPUs (Intel Xeon).", "rev-vdW-DF2 single point on a slab in our DFT code, with a search for lower electronic states, 3 runs (60 to 63 atoms): 17 to 202 s each on 16 vCPUs (AMD EPYC).", "r²SCAN+rVV10 single point on a slab in our DFT code, with a search for lower electronic states, 2 runs (60 to 63 atoms): 61 to 88 s each on 16 vCPUs (AMD EPYC).", "optB88-vdW single point on a slab in our DFT code, with a search for lower electronic states, 2 runs (60 to 63 atoms): 75 to 101 s each on 16 vCPUs (Intel Xeon).", "RPBE single point on a slab in our DFT code, with a search for lower electronic states, 2 runs (60 to 63 atoms): 34 to 49 s each on 16 vCPUs (Intel Xeon).", "searches for saddles and their ends with a learned potential, and not DFT (63 atoms): 36 s on one shared H100.", "rev-vdW-DF2 force constants of an adsorbate by finite differences in our DFT code (63 atoms): 357 s on 16 vCPUs (Intel Xeon)."]}